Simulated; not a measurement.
{"material": "PdSn", "space_group": "Pnma (62)", "method": "Plane-wave PAW DFT in our DFT code, on a perfect, fully ordered crystal, which may really be disordered, or stable only at another pressure or temperature. The main method, r²SCAN, relaxed it at 0 K within its space group, and searched its primitive cell for a lower electronic or magnetic state. Its Fermi surface is in r²SCAN, PBEsol, LAK (the meta-GGA of Lebeda, Aschebrock and Kümmel), HSE06 and r²SCAN with spin–orbit coupling, all from that structure and any moments, with no further search. Spin–orbit coupling is left out unless it's named. The interpolated bands were cut into sheets at a row of energies, for a thermal mean at 295 K, and Chambers's formula was summed over the electrons' semiclassical orbits on them, without magnetic breakdown. Except in any section on phonons, the scattering isn't calculated. Every state is assumed to have either the same mean free path λ or the same relaxation time, whose size then cancels from the weak-field Hall coefficient. In LAK, HSE06 and r²SCAN with spin–orbit coupling the sheets are the program's coarser ones, since the run with the usual ones failed. The Hall tensors for assumed scattering in LAK, HSE06 and r²SCAN with spin–orbit coupling, at 295 K, and any bands' parts of them, come instead from further runs, in which our own code summed the weak-field limit of Chambers's formula over the sheets' triangles, with no orbits. Those sheets were cut at the usual accuracy, though in LAK, HSE06 and r²SCAN with spin–orbit coupling without the program's optional refinement.", "definitions": "The Hall tensor R is that of E = (R B) × J, and is negative for electrons. Its mean is a third of its trace. The Hall density is 1/|eR|, from that mean, and counts the carriers only for a single round pocket. ρλ is the resistivity times an equal path, and its mean is that of the mean conductivity. The Hall mobility is the size of the mean R over the mean resistivity, so in an anisotropic metal it mixes directions. It's left out where the anisotropy is extreme, or puts it above the mobility for every choice of axes. The ballistic conductance is per area of the named plane. x lies along a, y in the plane of a and b, and z at right angles to both.", "tests": "Our tests, as shares of a Hall tensor's largest component (or of 0.5e-10 m³/C, if that is more), for assumed scattering: in the main method, finer meshes and sheets moved about 4,000 metals' tensors at 0 K by a median 0.3%, about one in 100 by over 10%, and the worst by 56%. Our own sum over the triangles stands in for the orbits where the usual sheets failed, where ρλ differs over tenfold between directions, or where the tensors at 0 and 295 K lie very far apart. In PBEsol, VASP with BoltzTraP2 repeated 131 cells of up to 8 atoms within a median 2.5% for equal paths and 5% for equal times, though a tenth were over about 20% off, and the worst 73%. The finer settings moved the mean transverse magnetoresistance at 100 T nm by a median 0.3% of itself and up to 20%, where it's over 0.001%. HSE06's k-mesh is twice as coarse as the others', and neither it nor the phonons' meshes were tested.", "lab_check": "Our Hall coefficients missed their lab check, which was fixed beforehand for equal paths. In 15 nonmagnetic compounds at room temperature, two of them silicides and none an aluminide, the main method's differed from the measured ones by a median 59%, with one sign wrong, and 5 of 14 elements' signs were wrong too. For equal times the compounds' differed by 57%, with no sign wrong. With the phonons' own scattering they differed by 39%, with no sign wrong, in the 14 that gave a value. Most of the measurements are of films or were read off figures, and three doubtful ones were left out. Other studies of three of our worst misses, which we looked for only afterwards, differ from those used by up to tenfold and lie nearer to ours, so these figures may overstate our errors up to twofold.", "series": ["The Pd–Sn system: Hall coefficients", "Crystals in Pnma with 4 Pd and 4 X in the primitive cell: Hall coefficients"], "doubts": ["Some of these results are doubtful; see the notes after them."], "with_the_phonons'_scattering": {"method": "The linearised Boltzmann equation was solved at 295 K, at each functional's own 0 K lattice and without spin–orbit coupling, with harmonic phonons and their couplings from density-functional perturbation theory. It leaves out thermal expansion, anharmonicity, defects and all other scattering. The mean free path is ρλ over the resistivity, averaged over three axes.", "by_method": {"r²SCAN": {"Hall_coefficient_1e-10_m3_C": {"field along a": -0.622, "field along b": -4.03, "field along c": -0.404, "mean": -1.68}, "resistivity_uohm_cm": {"along a": 12.0, "along b": 10.3, "along c": 13.1, "mean": 11.7}, "mean_free_path_nm": 14.5, "Hall_mobility_cm2_V_s": 14.0, "cell_lengths_A": [6.132, 3.925, 6.466]}}, "the_resistivity's_lab_check": "This method missed its lab check. At room temperature the main method differed from the measured phonon-limited resistivities of 10 compounds by a factor of 1.6 on average (7 too low). Studies of one compound can differ by 70%. It differed from 16 less certain values, most of which include defects' resistance, by a factor of 1.9 on average (15 too low)."}, "Hall_coefficient_at_295_K_for_assumed_scattering_1e-10_m3_C": {"r²SCAN": {"equal_mean_free_paths": {"field along a": 0.291, "field along b": -4.67, "field along c": -0.196, "mean": -1.52}, "equal_relaxation_times": {"field along a": -0.042, "field along b": -3.67, "field along c": 0.069, "mean": -1.21}}, "PBEsol": {"equal_mean_free_paths": {"field along a": 0.211, "field along b": -4.43, "field along c": -0.309, "mean": -1.51}, "equal_relaxation_times": {"field along a": -0.052, "field along b": -3.51, "field along c": 0.05, "mean": -1.17}}, "LAK": {"equal_mean_free_paths": {"field along a": 0.41, "field along b": -5.07, "field along c": 0.017, "mean": -1.55}, "equal_relaxation_times": {"field along a": -0.011, "field along b": -3.9, "field along c": 0.204, "mean": -1.23}}, "HSE06": {"equal_mean_free_paths": {"field along a": 0.25, "field along b": -4.83, "field along c": -0.178, "mean": -1.58}, "equal_relaxation_times": {"field along a": -0.306, "field along b": -3.74, "field along c": -0.098, "mean": -1.38}}, "r²SCAN with spin–orbit coupling": {"equal_mean_free_paths": {"field along a": 0.285, "field along b": -4.84, "field along c": -0.072, "mean": -1.54}, "equal_relaxation_times": {"field along a": 0.007, "field along b": -3.78, "field along c": 0.199, "mean": -1.19}}}, "its_mean_for_equal_paths": {"sign": "All 5 methods with a value have it negative, though they share that assumption.", "range_across_methods_1e-10_m3_C": 0.07, "as_percent_of_their_mean_size": 4.5}, "from_that_mean": {"r²SCAN": {"sign": "as of electrons", "Hall_density_1e22_per_cm3": 4.1, "Hall_density_per_atom": 0.797, "Hall_mobility_for_each_nm_of_path_cm2_V_s": 0.907}, "PBEsol": {"sign": "as of electrons", "Hall_density_1e22_per_cm3": 4.14, "Hall_density_per_atom": 0.805, "Hall_mobility_for_each_nm_of_path_cm2_V_s": 0.895}, "LAK": {"sign": "as of electrons", "Hall_density_1e22_per_cm3": 4.03, "Hall_density_per_atom": 0.785, "Hall_mobility_for_each_nm_of_path_cm2_V_s": 0.927}, "HSE06": {"sign": "as of electrons", "Hall_density_1e22_per_cm3": 3.94, "Hall_density_per_atom": 0.766, "Hall_mobility_for_each_nm_of_path_cm2_V_s": 0.956}, "r²SCAN with spin–orbit coupling": {"sign": "as of electrons", "Hall_density_1e22_per_cm3": 4.04, "Hall_density_per_atom": 0.786, "Hall_mobility_for_each_nm_of_path_cm2_V_s": 0.91}}, "by_band_in_r²SCAN_for_equal_paths": {"about": "The bands near the Fermi level, upwards in energy, but for those with next to no part. Two that a screw axis sticks together on a face of the zone count as one.", "bands": [{"percent_of_the_conductivity": 49.2, "part_of_the_mean_Hall_coefficient_1e-10_m3_C": 1.9}, {"percent_of_the_conductivity": 50.8, "part_of_the_mean_Hall_coefficient_1e-10_m3_C": -3.43}]}, "magnetoresistance": {"about": "The rise of the resistivity in a field, in % and to no finer than 0.001, for equal paths. It depends only on the field times the path. A mean is over fields and currents along x, y and z. These values have no lab check.", "transverse_mean": {"r²SCAN": {"100 T nm": 1.6, "1000 T nm": 34.0}, "PBEsol": {"100 T nm": 1.6, "1000 T nm": 34.0}, "LAK": {"100 T nm": 1.6, "1000 T nm": 33.0}, "HSE06": {"100 T nm": 1.6, "1000 T nm": 33.0}, "r²SCAN with spin–orbit coupling": {"100 T nm": 1.8, "1000 T nm": 40.0}}, "longitudinal_mean": {"r²SCAN": {"100 T nm": 0.53, "1000 T nm": 11.0}, "PBEsol": {"100 T nm": 0.56, "1000 T nm": 11.0}, "LAK": {"100 T nm": 0.48, "1000 T nm": 10.0}, "HSE06": {"100 T nm": 0.49, "1000 T nm": 10.0}, "r²SCAN with spin–orbit coupling": {"100 T nm": 0.46, "1000 T nm": 9.3}}, "in_r²SCAN_at_100_T_nm": {"field along x": {"current along x": 0.48, "current along y": 0.85, "current along z": 2.3}, "field along y": {"current along x": 0.56, "current along y": 0.56, "current along z": 0.82}, "field along z": {"current along x": 2.2, "current along y": 2.6, "current along z": 0.56}}}, "Fermi_surface": {"r²SCAN": {"rho_lambda_1e-16_ohm_m2": {"along a": 15.3, "along b": 15.5, "along c": 20.5, "mean": 16.8}, "mean_speed_1e5_m_s": 9.55, "ballistic_conductance_1e15_S_m2": {"(001)": 0.37, "(100)": 0.451, "(010)": 0.452, "(110)": 0.474, "(101)": 0.455, "(011)": 0.442, "(111)": 0.47}}, "PBEsol": {"rho_lambda_1e-16_ohm_m2": {"along a": 15.6, "along b": 15.3, "along c": 20.6, "mean": 16.8}, "mean_speed_1e5_m_s": 8.92, "ballistic_conductance_1e15_S_m2": {"(001)": 0.371, "(100)": 0.446, "(010)": 0.455, "(110)": 0.475, "(101)": 0.451, "(011)": 0.444, "(111)": 0.47}}, "LAK": {"rho_lambda_1e-16_ohm_m2": {"along a": 15.0, "along b": 15.7, "along c": 20.4, "mean": 16.7}, "mean_speed_1e5_m_s": 9.86, "ballistic_conductance_1e15_S_m2": {"(001)": 0.37, "(100)": 0.459, "(010)": 0.451, "(110)": 0.475, "(101)": 0.461, "(011)": 0.442, "(111)": 0.472}}, "HSE06": {"rho_lambda_1e-16_ohm_m2": {"along a": 15.2, "along b": 15.1, "along c": 20.4, "mean": 16.6}, "mean_speed_1e5_m_s": 11.0, "ballistic_conductance_1e15_S_m2": {"(001)": 0.372, "(100)": 0.455, "(010)": 0.462, "(110)": 0.483, "(101)": 0.46, "(011)": 0.451, "(111)": 0.479}}, "r²SCAN with spin–orbit coupling": {"rho_lambda_1e-16_ohm_m2": {"along a": 15.3, "along b": 15.8, "along c": 20.7, "mean": 17.0}, "mean_speed_1e5_m_s": 9.37, "ballistic_conductance_1e15_S_m2": {"(001)": 0.366, "(100)": 0.449, "(010)": 0.442, "(110)": 0.468, "(101)": 0.452, "(011)": 0.435, "(111)": 0.465}}}, "at_0_K": {"Hall_coefficient_1e-10_m3_C": {"r²SCAN": {"equal_mean_free_paths": {"field along a": 0.303, "field along b": -4.67, "field along c": -0.204, "mean": -1.52}, "equal_relaxation_times": {"field along a": -0.044, "field along b": -3.69, "field along c": 0.051, "mean": -1.23}}}, "largest_change_of_a_component_with_finer_meshes_and_sheets_in_r²SCAN": {"equal_mean_free_paths": {"1e-10_m3_C": 0.002, "percent_of_the_largest_component": 0.1}, "equal_relaxation_times": {"1e-10_m3_C": 0.006, "percent_of_the_largest_component": 0.2}}}, "copper_calculated_likewise": {"Hall_coefficient_at_295_K_1e-10_m3_C": {"with_the_phonons'_scattering": {"r²SCAN": -0.399, "PBEsol": -0.389, "RPBE": -0.477}, "equal_mean_free_paths": {"r²SCAN": -0.357, "PBEsol": -0.358, "LAK": -0.35, "HSE06": -0.375}, "equal_relaxation_times": {"r²SCAN": -0.452, "PBEsol": -0.453, "LAK": -0.444, "HSE06": -0.472}}, "transverse_magnetoresistance_at_100_T_nm_percent": {"r²SCAN": 0.027, "PBEsol": 0.027, "LAK": 0.027, "HSE06": 0.028}}, "structure_in_r²SCAN": {"conventional_cell": {"lengths_A": [6.1324, 3.9247, 6.4656], "angles_deg": [90.0, 90.0, 90.0]}, "primitive_vectors_A": [[6.1324, 0.0, 0.0], [0.0, 3.9247, 0.0], [0.0, 0.0, 6.4656]], "fractional_sites": [["Pd", 0.0089, 0.25, 0.1912], ["Pd", 0.4911, 0.75, 0.6912], ["Pd", 0.9911, 0.75, 0.8088], ["Pd", 0.5089, 0.25, 0.3088], ["Sn", 0.1921, 0.25, 0.5908], ["Sn", 0.3079, 0.75, 0.0908], ["Sn", 0.8079, 0.75, 0.4092], ["Sn", 0.6921, 0.25, 0.9092]]}, "notes_on_the_results": {"doubts": ["For a field along at least one axis, the Hall coefficient's sign depends on the scattering."]}, "run_times": ["r²SCAN relaxation of the crystal, with a search for lower electronic states, in our DFT code (8 atoms): 154 s on 32 vCPUs (AMD EPYC 9755).", "r²SCAN Fermi sheets at 295 K, with their orbits in a magnetic field, in our DFT code (8 atoms): 248 s on 16 vCPUs (AMD EPYC).", "r²SCAN Fermi sheets at 0 K, with their orbits in a magnetic field, in our DFT code, 2 runs (8 atoms): 59 to 130 s each on 16 vCPUs (Intel Xeon).", "PBEsol Fermi sheets at 295 K, with their orbits in a magnetic field, in our DFT code (8 atoms): 169 s on 16 vCPUs (Intel Xeon).", "LAK Fermi sheets at 295 K, with their orbits in a magnetic field, in our DFT code, in which at least one calculation stopped for want of memory: 227 s on 16 vCPUs (Intel Xeon).", "LAK Fermi sheets at 295 K, with their orbits in a magnetic field, in our DFT code (8 atoms): 36 s on 16 vCPUs (AMD EPYC).", "HSE06 Fermi sheets at 295 K, with their orbits in a magnetic field, in our DFT code, in which at least one calculation stopped for want of memory: 189 s on 16 vCPUs (Intel Xeon).", "HSE06 Fermi sheets at 295 K, with their orbits in a magnetic field, in our DFT code (8 atoms): 55 s on 16 vCPUs (Intel Xeon).", "r²SCAN with spin–orbit coupling Fermi sheets at 295 K, with their orbits in a magnetic field, in our DFT code, in which at least one calculation stopped for want of memory: 242 s on 16 vCPUs (AMD EPYC).", "r²SCAN with spin–orbit coupling Fermi sheets at 295 K, with their orbits in a magnetic field, in our DFT code (8 atoms): 72 s on 16 vCPUs (Intel Xeon).", "r²SCAN phonons and their Hall coefficient, in our DFT code (8 atoms): 3,651 s on 32 vCPUs (AMD EPYC 9755).", "LAK Fermi sheets at 295 K, for the sum over their triangles, in our DFT code (8 atoms): 37 s on 16 vCPUs (AMD EPYC).", "HSE06 Fermi sheets at 295 K, for the sum over their triangles, in our DFT code (8 atoms): 167 s on 16 vCPUs (Intel Xeon).", "r²SCAN with spin–orbit coupling Fermi sheets at 295 K, for the sum over their triangles, in our DFT code (8 atoms): 133 s on 16 vCPUs (Intel Xeon)."]}